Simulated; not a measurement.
{"formula": "NaCuPuTe3", "space_group": "Cmcm", "property": "Bader charges", "method": {"name": "r²SCAN+rVV10, with Bader's analysis of the density", "program": "our DFT code", "known_error": "In our tests on over 100 crystals, our DFT code's and VASP's mean charges of an element differed by 0.01 e in the median, and by about 0.3 e at most, in perchlorates, where our DFT code's match a calculation with all the electrons."}, "notes": ["A Bader charge is not an oxidation state: in a salt it's usually smaller, and in an alloy it also counts how the atoms share the space.", "Our own script averages the atoms' charges, and gives any maximum of the density on a bond between two like atoms of a non-metal or metalloid to those atoms.", "The values leave out spin–orbit coupling.", "The remaining notes are on the crystal's structure and ground state.", "A partly filled 5f shell has several states in r²SCAN, and a calculation can end in one that is up to 0.1 eV per atom above the lowest, with another gap and another ranking of the magnetic orders.", "Spin–orbit coupling, which is left out, splits the 5f bands of plutonium, and may change the band gap markedly.", "r²SCAN+rVV10 can choose the wrong magnetic order, or give one to a crystal that really has none."], "caution": "The crystal's structure or ground state is in some doubt; see the notes after the results.", "values": {"mean_charges_e": {"Na": 0.87, "Cu": 0.15, "Pu": 1.58, "Te": -0.87}, "mean_basin_volumes_Å3": {"Na": 10.7, "Cu": 16.0, "Pu": 21.4, "Te": 41.9}}, "structure": {"cell": {"a": 4.292, "b": 14.331, "c": 11.298}, "sites": [["Na", "4c", 0, 0.2411, 0.25], ["Cu", "4c", 0, 0.5257, 0.25], ["Pu", "4a", 0, 0, 0], ["Te", "4c", 0, 0.9174, 0.25], ["Te", "8f", 0, 0.3607, 0.5715]], "relaxed_in": "r²SCAN+rVV10", "starting_structure": "a calculated one from the Alexandria database"}, "ground_state": {"method": "r²SCAN+rVV10", "program": "our DFT code", "energy_above_hull_meV_per_atom": 35, "magnetic_order": "antiferromagnetic"}, "notes_on_the_results": {"notes": ["The remaining notes are on the crystal's structure and ground state.", "The ground state's moments on plutonium are the spins alone, without the orbital moments that spin–orbit coupling brings. The real moments on plutonium, and their order, may be quite different, or they may vanish.", "In r²SCAN+rVV10, a gap as narrow as this crystal's is often half the real one, or less."]}, "run_times": {"this_property": ["Our DFT code, r²SCAN+rVV10 single point with Bader charges (48 atoms, 96 k-points, spin-polarised): 7.9 min on 32 vCPUs (Intel Xeon)."]}}